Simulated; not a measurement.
{"formula": "K2PaIr3O12", "space_group": "C2", "property": "Mössbauer parameters", "of": {"nucleus": "193Ir"}, "method": {"name": "r²SCAN", "program": "dft", "known_error": "These runs use the DFT code's usual PAW data, as the ground state did."}, "notes": ["The hyperfine field rests on the calculated magnetic order, leaves out its orbital and dipolar parts, which can be as large, and isn't given as a value. It has hardly been tested at this nucleus, and may be several times off.", "Spin–orbit coupling is left out, which can move the gradients at and beside Pa and Ir. In our tests it moved some heavy elements' by next to nothing, and Bi's in Bi₂Se₃ by over half.", "The gradients are those of the magnetic state, whose order, uneven filling of the orbitals or slight distortion can give a site a gradient or an asymmetry that the structure's symmetry forbids.", "The gradient at Ir depends on how its open d shell is filled, which spin–orbit coupling, left out here, can change. In our tests on four salts of Fe with nearly degenerate d orbitals, the splittings were mostly 1.6 to 3 times too large.", "The remaining notes are on the crystal's structure and ground state.", "Few compounds of Pa have been made, so a missing competing phase is likelier than usual.", "Without a U, r²SCAN can turn an insulating oxide or halide with moments into a metal.", "The magnetic orders were compared without spin–orbit coupling, which is strong on Ir, and can change which is lowest.", "r²SCAN can give a metal moments that are too large, or that the real one lacks, and can choose the wrong order."], "structure": {"cell": {"a": 12.445, "b": 7.201, "c": 7.534, "beta": 123.61}, "sites": [["K", "4c", 0.11, 0, 0.8399], ["Pa", "2a", 0, 0.4358, 0], ["Ir", "2b", 0, 0.4298, 0.5], ["Ir", "4c", 0.2499, 0.677, 0.5012], ["O", "4c", 0.0759, 0.4158, 0.8023], ["O", "4c", 0.1135, 0.6229, 0.5344], ["O", "4c", 0.1156, 0.2325, 0.5408], ["O", "4c", 0.1299, 0.2149, 0.1963], ["O", "4c", 0.1398, 0.6409, 0.1962], ["O", "4c", 0.1923, 0.927, 0.4634]], "relaxed_in": "r²SCAN", "starting_structure": "a calculated one from the Alexandria database"}, "values": {"sites": {"Ir1": {"isomer_shift_mm_per_s": 0.37, "quadrupole_splitting_mm_per_s": 2.05, "Vzz_1e21_V_per_m2": 12.9, "asymmetry": 0.45, "Vzz_axis": "at 75° to its shortest bond (to O)", "contact_hyperfine_field_T": null}, "Ir2": {"isomer_shift_mm_per_s": 0.51, "quadrupole_splitting_mm_per_s": -1.22, "Vzz_1e21_V_per_m2": -7.31, "asymmetry": 0.71, "Vzz_axis": "at 22° to its shortest bond (to O)", "contact_hyperfine_field_T": null}}, "mean_isomer_shift_mm_per_s": 0.46}, "ground_state": {"method": "r²SCAN", "program": "dft", "energy_above_hull_meV_per_atom": 71, "magnetic_order": "antiferromagnetic", "kind_of_order_is_decided_in_this_method": false}, "notes_on_the_results": {"notes": ["The parameters are for atoms at rest. Velocities are for the γ ray of 73 keV. The splitting has the sign of eQVzz, for the ground level's tabulated quadrupole moment Q of +751 mb (Stone, IAEA, INDC(NDS)-0833, 2021). A site's number counts its element's sites in the structure's order.", "At Ir1 the calculation gives a contact hyperfine field of size 45.7 T.", "At Ir2 the calculation gives a contact hyperfine field of size 57.1 T.", "By Löwdin's projections in the DFT code, Ir1's d orbitals hold 6.64 electrons, and dxy + dx²−y² − (dxz + dyz)/2 − dz² is +0.16, with z along the axis of Vzz; Ir2's d orbitals hold 6.60 electrons, and dxy + dx²−y² − (dxz + dyz)/2 − dz² is −0.07, with z along the axis of Vzz. These counts move charge from anions to cations, so they compare only between sites with like neighbours, and to about 0.03 electron. A positive imbalance makes Vzz more positive, but uneven p orbitals, which aren't counted, often outweigh it.", "The isomer shift is against Ir metal, from the density at the nucleus by a straight line that is fitted to the measured shifts of 7 sites. So few sites make the known error itself unsure, and five of them are complex ions, which we calculated in salts of our own choice.", "The remaining notes are on the crystal's structure and ground state.", "The crystal's relaxation began in space group R-3m with 18 atoms in the primitive cell, and didn't keep that symmetry.", "Against the structure on which the magnetic orders were first compared, the lowest one's relaxation shifts atoms by up to 0.47 Å.", "We don't give the band gap with spin–orbit coupling, which is in doubt."]}, "run_times": {"this_property": ["r²SCAN single point with electric field gradients (36 atoms, 200 k-points, spin-polarised): 3.1 min on 16 vCPUs (Intel Xeon).", "r²SCAN single point with electric field gradients on a coarser k-mesh as a check (36 atoms, 96 k-points, spin-polarised): 92 s on 16 vCPUs (Intel Xeon).", "r²SCAN single point (36 atoms, 216 k-points, spin-polarised): 4.9 min on 16 vCPUs (Intel Xeon).", "Together these used 2.5 vCPU-hours."]}}